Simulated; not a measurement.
{"formula": "Ti2Ni2AlBi", "space_group": "I-42d", "property": "point defect", "of": {"defect": "Ni vacancy"}, "method": {"name": "r²SCAN supercell at one k-point, searched from several starting structures in PBEsol, corrected for its size, and set against HSE06's band edges", "program": "VASP 6.6.1, with our DFT code for the band edges and the permittivity, and pydefect 0.10.1 for the correction"}, "notes": ["The remaining notes are on the crystal's structure and ground state.", "Without spin–orbit coupling, the gap in r²SCAN of a compound of Pb, Bi or Po can be far wider than the real one, as it is in PbTe and Bi₂Te₃."], "caution": "Some of these results are doubtful; see the notes after them.", "structure": {"cell": {"a": 5.872, "c": 11.739}, "sites": [["Ti", "8c", 0, 0, 0.2409], ["Ni", "8d", 0.2318, 0.25, 0.125], ["Al", "4a", 0, 0, 0], ["Bi", "4b", 0, 0, 0.5]], "relaxed_in": "r²SCAN", "starting_structure": "a calculated one from the Open Quantum Materials Database"}, "values": {"host_band_gap_eV": 0.66, "stable_charges": [2, 1, 0], "transition_levels": [{"charges": "+2/+1", "above_valence_band_eV": 0.16, "below_conduction_band_eV": 0.5}, {"charges": "+1/0", "above_valence_band_eV": 0.33, "below_conduction_band_eV": 0.33}], "formation_energy_with_fermi_level_at_valence_band_top_eV": {"+4": 1.2, "+3": 1.0, "+2": 0.99, "+1": 1.15, "0": 1.47}, "formation_energy_with_fermi_level_in_mid_gap_eV": 1.47, "growth_for_these_energies": {"favours_the_defect": "most", "chemical_potentials_from_elements_at_0_K_eV": {"Ni": -0.76}, "in_equilibrium_with": ["the phases into which the crystal would decompose, in its place", "solid Ti₅Bi₄ from Alexandria", "solid Ti₈Bi₉ from the Materials Project", "solid Ni₂TiAl from the Materials Project", "solid Ti₆Ni₇Al₁₆ from the Materials Project"]}, "opposite_growth": {"chemical_potentials_from_elements_at_0_K_eV": {"Ni": -0.59}, "in_equilibrium_with": ["the phases into which the crystal would decompose, in its place", "solid Ti₅Bi₄ from Alexandria", "solid Ti₈Bi₉ from the Materials Project", "solid Ti₄NiBi₂ from the Materials Project"], "adds_to_formation_energy_eV": 0.17}, "unpaired_electrons": {"+2": null, "+1": 1, "0": 0}, "capture_of_a_carrier": {"charge_before": 1, "captures": "electron", "zero_phonon_line_eV": 0.33, "relaxation_energy_eV": 0.11, "mean_phonon_energy_meV": 25, "huang_rhys_factor": 4.5, "classical_barrier_to_nonradiative_capture_eV": 0.11, "emission_peak_if_radiative_eV": 0.22, "emission_width_at_300_K_eV": 0.19}}, "ground_state": {"method": "r²SCAN", "program": "our DFT code", "energy_above_hull_meV_per_atom": 49, "magnetic_order": "none"}, "notes_on_the_results": {"notes": ["Charges from +4 to −2 were calculated, in a supercell of 60 atoms whose images lie 11.0 Å apart. There, at one mean-value k-point, away from Γ, VASP relaxed 15 defect structures with PBEsol, and then, with r²SCAN, the best at each charge that the defect held. A relaxation stops, often at its first step in the second functional, once it is predicted to gain under 4 meV more in the first or 8 meV in the second, and that gain is counted. One that runs out of steps may have up to 50 meV left. The size correction (after Kumagai and Oba) uses a static permittivity of 30.", "Aligned by the mean electrostatic potential, HSE06's valence-band top lies 0.15 eV below r²SCAN's, and its conduction-band bottom 0.07 eV below r²SCAN's, whose gap is 0.58 eV with the supercell's settings. These values leave out spin–orbit coupling, which hardly changes the ground state's gap. Unless it is said below, a deep level stays put while those edges move, so its depth changes by that edge's shift.", "At a charge of 0, its 4 nearest Ti (at first 2.42 to 2.67 Å away) move about 0.05 Å inwards, its 2 nearest Al (at first 2.48 Å away) move by under 0.05 Å on average, and its 2 nearest Bi (at first 2.61 Å away) move about 0.1 Å inwards. At a charge of +1, with one unpaired electron and 63% of the atoms' spin on four Ti, its 4 nearest Ti (at first 2.42 to 2.67 Å away) move by under 0.05 Å on average, its 2 nearest Al (at first 2.48 Å away) move about 0.05 Å outwards, and its 2 nearest Bi (at first 2.61 Å away) move about 0.1 Å inwards. At a charge of +2, with two unpaired electrons and 72% of the atoms' spin on four Ti, its 4 nearest Ti (at first 2.42 to 2.67 Å away) move about 0.05 Å outwards, its 2 nearest Al (at first 2.48 Å away) move about 0.1 Å outwards, and its 2 nearest Bi (at first 2.61 Å away) move about 0.1 Å inwards.", "These energies put the crystal 49 meV per atom above its competing phases of other formulas, so it is taken as level with them, which narrows the chemical potentials' range or fixes them.", "At a charge of +1 the defect can capture an electron from the conduction-band bottom, which frees 0.33 eV. The atoms then move, by 1.3 amu^½ Å in mass-weighted distance, and give 0.11 eV to phonons, so the emission peaks at 0.22 eV. By the forces that set off that motion, the phonons' mean energy is 25 meV, and so the Huang–Rhys factor is 4.5. That makes the band 0.12 eV wide at half its height in the cold, and 0.19 eV at 300 K. The two states' parabolas cross 0.11 eV up, which is the classical barrier to capture without light. Any error in HSE06's gap passes into these energies. Stiff modes rule the phonons' mean energy, so the Huang–Rhys factor is a lower bound. In our tests in GaN, this method's emission peaks were 0.15 to 0.9 eV too low.", "The spin isn't settled, since with no unpaired electrons the charge of +2 lies only about 0.06 eV higher than with two. That near the valence-band top, and at so high a charge, (+2/+1) may not lie in the gap at all, given the error of the correction for the cell's size.", "The charge +1 is stable by only 0.08 eV, which is within this method's error, so it may not be stable at all. Each charge's spin was chosen at a k-point that splits degenerate levels, and in PBEsol unless another came close there, so a higher one may be the true one."], "on_the_method": {"known_error": "This sort of defect wasn't checked systematically, but donors' levels deeper than 0.1 eV were 0.4 eV from measured ones on average, and anion vacancies' 0.6 eV; formation energies were 0.5 eV off for Schottky and Frenkel pairs, nearly all in halides, and a like calculation of neutral oxygen vacancies was 0.8 eV off."}}, "run_times": {"this_property": ["Our DFT code, r²SCAN single point (12 atoms, 75 k-points): 6 s on 4 vCPUs (AMD EPYC).", "Our DFT code, HSE06 single point with band energies (12 atoms, 75 k-points, bands at 3 k-points): 64 s on 16 vCPUs (AMD EPYC).", "Our DFT code, r²SCAN single point with band energies (12 atoms, 5×5×5 k-mesh, bands at 4 k-points): 17 s on 4 vCPUs (Intel Xeon).", "Our DFT code, r²SCAN DFPT Γ-point phonons, permittivity and Born charges with their ground state (12 atoms, 200 k-points, further k-points of its own for the field's response): 92 s on 16 vCPUs (AMD EPYC).", "pydefect, finite-size charge corrections, 19 runs: 2 to 3 s each on 4 vCPUs, summing to 51 s.", "Its runs, timed or not, include those on the perfect crystal, and any on an element, but not those behind its hull of competing phases."]}}